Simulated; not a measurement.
{"formula": "Ti2Mn3Ru", "space_group": "P6_3/mmc", "property": "Bader charges", "method": {"name": "r²SCAN, with Bader's analysis of the density", "program": "our DFT code", "known_error": "In our tests on over 100 crystals, our DFT code's and VASP's mean charges of an element differed by 0.01 e in the median, and by about 0.3 e at most, in perchlorates, where our DFT code's match a calculation with all the electrons."}, "notes": ["A Bader charge is not an oxidation state: in a salt it's usually smaller, and in an alloy it also counts how the atoms share the space.", "Our own script averages the atoms' charges, and gives any maximum of the density on a bond between two like atoms of a non-metal or metalloid to those atoms.", "Electrons between the atoms, as in an electride, count as an atom's unless the density has a maximum there.", "The remaining notes are on the crystal's structure and ground state.", "A non-collinear magnetic order, of which none was calculated, may be lower.", "r²SCAN can give a metal moments that are too large, or that the real one lacks, and can choose the wrong order."], "caution": "The crystal's structure or ground state is in some doubt; see the notes after the results.", "values": {"mean_charges_e": {"Ti": 1.29, "Mn": -0.31, "Ru": -1.65}, "mean_basin_volumes_Å3": {"Ti": 11.0, "Mn": 14.0, "Ru": 20.9}}, "structure": {"cell": {"a": 4.899, "c": 8.155}, "sites": [["Ti", "4f", "1/3", "2/3", 0.0682], ["Mn", "6h", 0.8272, 0.6544, 0.25], ["Ru", "2a", 0, 0, 0]], "relaxed_in": "r²SCAN", "starting_structure": "a calculated one from the Alexandria database"}, "ground_state": {"method": "r²SCAN", "program": "our DFT code", "energy_above_hull_meV_per_atom": 118, "magnetic_order": "antiferromagnetic"}, "notes_on_the_results": {"notes": ["The remaining notes are on the crystal's structure and ground state.", "In its magnetic order, a distortion strains the crystal by up to 1.1% and shifts atoms by up to 0.06 Å, which is averaged out in the structure that is given."]}, "run_times": {"this_property": ["Our DFT code, r²SCAN single point with Bader charges (24 atoms, 240 k-points, spin-polarised): 2.5 min on 16 vCPUs (Intel Xeon)."]}}